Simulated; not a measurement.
{"formula": "VCo6Ga5", "space_group": "Cmmm", "property": "plasma frequency and Fermi velocity", "method": {"name": "r²SCAN", "program": "The DFT code and BoltzTraP2 26.3.1", "known_error": "In our tests on 28 metals, its plasma frequencies missed the measured ones by 13% in the median and were mostly too high, most of all in the magnets Fe and FeSn, at 1.7 and 2.6 times the measured."}, "notes": ["BoltzTraP2 interpolated the bands from 1504 irreducible k-points. The sums over the Fermi surface are at 300 K, without spin–orbit coupling, averaged over magnetic domains. The plasma frequency is Drude's, unscreened. All electrons are taken to have one mean free path λ, which isn't calculated. Correlations that make electrons heavier are left out.", "These are the figures of the magnetic order that is given, and can change much with that order.", "The remaining notes are on the crystal's structure and ground state.", "r²SCAN puts the magnetic metals Cr, Fe and Co too low in energy beside many of their compounds, so one that has been made can seem unstable, most of all where that element is among its competing phases.", "r²SCAN can give a metal moments that are too large, or that the real one lacks, and can choose the wrong order."], "caution": "The crystal's structure or ground state is in some doubt; see the notes after the results.", "structure": {"cell": {"a": 4.029, "b": 12.066, "c": 5.79}, "sites": [["V", "2a", 0, 0, 0], ["Co", "4l", 0, 0.5, 0.2462], ["Co", "8n", 0, 0.1652, 0.2477], ["Ga", "2d", 0, 0, 0.5], ["Ga", "4i", 0, 0.3351, 0], ["Ga", "4j", 0, 0.3332, 0.5]], "relaxed_in": "r²SCAN", "starting_structure": "a calculated one from the Alexandria database"}, "values": {"plasma_frequency_eV": 2.47, "rms_fermi_velocity_1e5_m_per_s": 2.8, "resistivity_times_mean_free_path_1e-16_ohm_m2": 24.3, "lowest_plasma_frequency_eV": 2.29, "highest_plasma_frequency_eV": 2.67, "resistivity_times_mean_free_path_along_best_axis_1e-16_ohm_m2": 19.5, "resistivity_times_mean_free_path_along_worst_axis_1e-16_ohm_m2": 30.0}, "ground_state": {"method": "r²SCAN", "program": "dft", "energy_above_hull_meV_per_atom": 10, "magnetic_order": "antiferromagnetic"}, "notes_on_the_results": {"notes": ["The plasma frequency is 2.67 eV along c, 2.43 along a and 2.29 along b, with a root mean square of 2.47. On their own k-mesh, these sums have 0.35 states per eV and atom at the Fermi level.", "The resistivity times λ is 19.5 × 10⁻¹⁶ Ω m² along c, 25.6 along a and 30.0 along b, with a harmonic mean of 24.3.", "The remaining notes are on the crystal's structure and ground state.", "In its magnetic order, a distortion strains the crystal by up to 1.8%, which is averaged out in the structure that is given."]}, "run_times": {"this_property": ["r²SCAN single point with band energies, 12 runs (24 atoms, 288 k-points, spin-polarised): from 89 s (bands at 84 k-points) to 3.0 min (bands at 301 k-points) on 16 vCPUs (AMD EPYC), summing to 28 min.", "BoltzTraP2, band interpolation and Boltzmann transport, 4 runs (24 atoms, 16 bands): from 5 s (84 irreducible k-points) to 12 s (1,504 irreducible k-points) on 4 vCPUs, summing to 29 s.", "Together these used 7.6 vCPU-hours."]}}